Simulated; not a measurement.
{"formula": "ScMnCoC2", "space_group": "I-4m2", "property": "plasma frequency and Fermi velocity", "method": {"name": "r²SCAN", "program": "The DFT code and BoltzTraP2 26.3.1", "known_error": "In our tests on 28 metals, its plasma frequencies missed the measured ones by 13% in the median and were mostly too high, most of all in the magnets Fe and FeSn, at 1.7 and 2.6 times the measured."}, "notes": ["BoltzTraP2 interpolated the bands from 338 irreducible k-points. The sums over the Fermi surface are at 300 K, without spin–orbit coupling. The plasma frequency is Drude's, unscreened. All electrons are taken to have one mean free path λ, which isn't calculated. Correlations that make electrons heavier are left out.", "The remaining notes are on the crystal's structure and ground state.", "r²SCAN puts the magnetic metals Cr, Fe and Co too low in energy beside many of their compounds, so one that has been made can seem unstable, most of all where that element is among its competing phases."], "structure": {"cell": {"a": 3.405, "c": 8.872}, "sites": [["Sc", "2a", 0, 0, 0], ["Mn", "2c", 0, 0.5, 0.25], ["Co", "2d", 0, 0.5, 0.75], ["C", "4e", 0, 0, 0.3487]], "relaxed_in": "r²SCAN", "starting_structure": "a guess, made by putting other elements into a known structure and scaling its cell"}, "values": {"plasma_frequency_eV": 4.09, "rms_fermi_velocity_1e5_m_per_s": 3.75, "resistivity_times_mean_free_path_1e-16_ohm_m2": 11.5, "lowest_plasma_frequency_eV": 3.94, "highest_plasma_frequency_eV": 4.37, "resistivity_times_mean_free_path_along_best_axis_1e-16_ohm_m2": 10.3, "resistivity_times_mean_free_path_along_worst_axis_1e-16_ohm_m2": 12.3}, "ground_state": {"method": "r²SCAN", "program": "dft", "energy_above_hull_meV_per_atom": 267, "magnetic_order": "none"}, "notes_on_the_results": {"notes": ["The plasma frequency is 3.94 eV in the ab plane and 4.37 along c, with a root mean square of 4.09. On their own k-mesh, these sums have 0.47 states per eV and atom at the Fermi level.", "The resistivity times λ is 12.3 × 10⁻¹⁶ Ω m² in the ab plane and 10.3 along c, with a harmonic mean of 11.5."]}, "run_times": {"this_property": ["r²SCAN single point with band energies, 3 runs (5 atoms, 864 k-points): from 10 s (bands at 153 k-points) to 15 s (bands at 320 k-points) on 4 vCPUs (AMD EPYC), summing to 38 s.", "BoltzTraP2, band interpolation and Boltzmann transport, 2 runs (5 atoms, 5 bands): 6 s (153 irreducible k-points) and 6 s (338 irreducible k-points) on 4 vCPUs (AMD EPYC).", "Together these used 3.3 vCPU-minutes."]}}